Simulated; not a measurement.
{"material": "Rh₂Si on 4H-SiC(000-1)", "family": "contacts to silicon carbide", "design": {"semiconductor": "4H-SiC", "face": "(000-1)", "contact": "Rh2Si"}, "name": "Rh₂Si on 4H-SiC(000-1)", "semiconductor": "4H-SiC", "semiconductor_face": "(000-1)", "contact": "Rh2Si", "contact_structure": "Co₂Si type", "contact_space_group": "Pnma", "spin": "none, so any magnetic order is left out", "terminating_element": null, "segregated_element": null, "method": "Periodic cells of alternating semiconductor and contact, each with two interfaces and its own orientation of the contact, which takes the strain. The learned potential PET-MAD chose each cell's endings and arrangement. Our DFT code then relaxed all but the semiconductor's middle in r²SCAN (PAW, 480 eV). A barrier joins r²SCAN's Fermi level to the bulk's HSE06 band edges through the electrostatic potential in that middle, with spin–orbit coupling in the valence edge. It is the named face's, and the interface energy is the mean of that face's and the opposite one's. The interface energy is against the bulk semiconductor and the strained contact, whose strain energy is the learned potential's, at the chemical potentials given, which are in the middle of any range that is left free, and against the pure element for any added atoms. That with no reservoir has each cell at the potentials that favour it least, of those that the two crystals allow. A relaxation has settled once its forces are under 0.12 eV/Å and the next step promises under 0.03 eV, or once they are under 0.35 eV/Å and two steps have gained under 0.03 eV.", "check_against_measurements": {"summary": "This method failed its comparison with measurements on such contacts. Against 8 published barriers of cleanly laid or reacted contacts on bare 6H-SiC, it was 0.39 eV off (root mean square), and 0.18 eV too high on average. Seven more, on oxygen-covered 3C-SiC, were 0.71 eV too low. Over all 15, the difference between two contacts was 0.51 eV off, which is worse than the 0.41 eV of predicting none, and had the right sign in only 12 of 23 pairs that differ by 0.2 eV or more. Most compounds, and interface energies, are unchecked. The calculated gaps are 0.11 to 0.14 eV under the measured ones in Hara's thesis (Kyoto University). So these values are this method's, and aren't known to be a real contact's.", "properties": {}}, "notes": ["on this polar face the barrier is rough, as the potential's slope in the semiconductor's middle is followed in a straight line to the face", "every interface is clean and at 0 K; the search lets the outer 3 to 4 Å of each crystal mix, which for a reactive metal can take up most or all of the contact, as that may be only 11 Å thick", "the search is short and can miss the lowest arrangement, and the barriers have no image lowering or band bending", "the k-mesh is shifted to leave out the zone's centre, so states at a band's very edge aren't sampled; a negative barrier means that the Fermi level lies in the band, and its size is rough", "VASP supplied the band edges' small steps from the k-mesh to the true extrema, and the spin–orbit shift", "the search could add or remove outer atoms, so the element that meets the contact needn't be the one that usually ends this face"], "electron_barrier_eV": 1.23, "hole_barrier_eV": 1.91, "hse06_band_gap_eV": 3.14, "interface_energy_J_per_m2": 1.31, "interface_energy_with_no_reservoir_J_per_m2": 1.71, "values_are": "means over the cells", "cells_without_a_result": 0, "barrier_standard_error_eV": 0.22, "barrier_standard_error_is": "from these cells' scatter", "chemical_potentials_against_the_elements_eV": {"Si": -0.36, "C": -0.36, "Rh": -0.94}, "cells": [{"contact_face": "(100)", "contact_strains_percent": [3.8, -4.3], "area_angstrom2": 57.4, "formula": "C55Rh40Si83", "electron_barrier_eV": 1.0, "hole_barrier_eV": 2.13, "interface_energy_J_per_m2": 1.22, "rough_electron_barrier_at_the_opposite_face_eV": 1.92, "k_mesh": [4, 4, 1], "largest_force_eV_per_angstrom": 0.073, "relaxation_settled": true, "thickest_mixed_layer_angstrom": 0.0, "contact_atoms": 60, "contact_atoms_over_3.6_angstrom_from_the_semiconductors": 39, "structure_from_the_learned_potential": {"lattice_angstrom": [[6.152, 5.327, 0.0], [-7.689, 2.664, 0.0], [2.206, 1.362, 36.368]], "species": ["Si", "Si", "Rh", "Rh", "Rh", "Rh", "Rh", "Rh", "Si", "Rh", "Si", "Rh", "Si", "Si", "Rh", "Rh", "Si", "Si", "Si", "Si", "Si", "Si", "Si", "C", "C", "C", "C", "C", "C", "Si", "Si", "Si", "Si", "Si", "Si", "Si", "C", "C", "C", "C", "C", "C", "C", "Si", "Si", "Si", "Si", "Si", "Si", "Si", "C", "C", "C", "C", "C", "C", "C", "Si", "Si", "Si", "Si", "Si", "Si", "Si", "C", "C", "C", "C", "C", "C", "C", "Si", "Si", "Si", "Si", "Si", "Si", "Si", "C", "C", "C", "C", "C", "C", "C", "Si", "Si", "Si", "Si", "Si", "Si", "Si", "C", "C", "C", "C", "C", "C", "C", "Si", "Si", "Si", "Si", "Si", "Si", "Si", "C", "C", "C", "C", "C", "C", "C", "Si", "Si", "Si", "Si", "Si", "Si", "Si", "C", "C", "C", "C", "C", "C", "C", "Si", "Si", "Si", "Si", "Si", "Si", "Si", "Rh", "Rh", "Rh", "Rh", "Rh", "Rh", "Si", "Si", "Si", "Si", "Rh", "Rh", "Rh", "Rh", "Rh", "Rh", "Rh", "Rh", "Si", "Si", "Si", "Si", "Rh", "Rh", "Rh", "Rh", "Rh", "Rh", "Rh", "Rh", "Si", "Si", "Si", "Si", "Rh", "Rh", "Rh", "Rh", "Rh", "Rh", "Rh", "Rh", "Si", "Si"], "cartesian_positions_angstrom": [[-1.87, 1.247, -15.328], [1.186, 3.849, -15.308], [-3.398, 3.064, -15.067], [-0.264, 5.615, -14.983], [2.502, 2.245, -14.169], [5.689, 4.97, -14.16], [2.331, 5.967, -13.888], [-0.914, 3.044, -13.897], [3.627, 4.172, -13.074], [-2.664, 4.971, -12.942], [0.583, 1.62, -12.872], [-5.663, 2.413, -12.705], [-0.417, 5.551, -12.712], [-3.201, 2.688, -12.72], [1.296, 3.917, -12.349], [-1.64, 0.922, -11.958], [-1.252, 7.824, -10.818], [2.84, 5.07, -10.716], [-3.001, 5.187, -10.548], [-4.657, 2.559, -10.427], [1.516, 2.625, -10.348], [0.059, 5.119, -10.34], [-1.57, 2.28, -10.012], [-1.494, 6.144, -9.882], [3.14, 3.444, -9.804], [-6.174, 3.497, -9.768], [-3.088, 3.434, -9.763], [1.56, 6.113, -9.758], [-0.043, 3.395, -9.642], [-1.527, 6.225, -7.956], [3.101, 3.547, -7.917], [-6.168, 3.536, -7.875], [-3.104, 3.548, -7.876], [1.561, 6.19, -7.875], [-1.543, 0.995, -7.892], [0.004, 3.532, -7.796], [4.628, 4.481, -7.331], [0.006, 7.086, -7.274], [-1.555, 4.453, -7.26], [-4.627, 4.445, -7.258], [1.562, 4.428, -7.246], [-3.102, 1.789, -7.21], [0.016, 1.767, -7.187], [0.002, 1.77, -5.324], [1.548, 4.438, -5.353], [-4.616, 4.443, -5.362], [4.619, 4.455, -5.389], [-3.082, 1.78, -5.337], [-1.546, 4.451, -5.36], [-0.0, 7.099, -5.368], [-6.145, 3.546, -4.714], [3.088, 3.556, -4.73], [-3.077, 3.558, -4.717], [-1.543, 6.225, -4.731], [-1.543, 0.888, -4.714], [-0.002, 3.558, -4.719], [1.533, 6.213, -4.716], [-6.152, 3.552, -2.832], [3.076, 3.552, -2.832], [-3.076, 3.552, -2.832], [-1.538, 6.215, -2.832], [-1.538, 0.888, -2.832], [0.0, 3.552, -2.832], [1.538, 6.215, -2.832], [-4.614, 2.664, -2.209], [-3.076, 5.327, -2.209], [-1.538, 2.664, -2.209], [0.0, 5.327, -2.209], [0.0, 0.0, -2.209], [1.538, 2.664, -2.209], [3.076, 5.327, -2.209], [-4.614, 2.664, -0.315], [-3.076, 5.327, -0.315], [-1.538, 2.664, -0.315], [0.0, 5.327, -0.315], [0.0, 0.0, -0.315], [1.538, 2.664, -0.315], [3.076, 5.327, -0.315], [-6.152, 3.552, 0.315], [3.076, 3.552, 0.315], [-3.076, 3.552, 0.315], [-1.538, 6.215, 0.315], [-1.538, 0.888, 0.315], [0.0, 3.552, 0.315], [1.538, 6.215, 0.315], [-6.152, 3.552, 2.203], [3.076, 3.552, 2.203], [-3.076, 3.552, 2.203], [-1.538, 6.215, 2.203], [-1.538, 0.888, 2.203], [0.0, 3.552, 2.203], [1.538, 6.215, 2.203], [0.0, 1.776, 2.826], [1.538, 4.44, 2.826], [-4.614, 4.44, 2.826], [4.614, 4.44, 2.826], [-3.076, 1.776, 2.826], [-1.538, 4.44, 2.826], [0.0, 7.103, 2.826], [0.002, 1.766, 4.714], [1.545, 4.446, 4.715], [-4.624, 4.444, 4.723], [4.614, 4.44, 4.719], [-3.072, 1.771, 4.718], [-1.55, 4.442, 4.705], [0.009, 7.102, 4.727], [-6.152, 3.545, 5.383], [3.078, 3.559, 5.376], [-3.096, 3.545, 5.338], [-1.537, 6.221, 5.351], [-1.533, 0.88, 5.368], [-0.004, 3.553, 5.294], [1.553, 6.218, 5.383], [-0.018, 3.558, 7.14], [-3.104, 3.529, 7.212], [-1.526, 6.215, 7.231], [-1.529, 0.887, 7.261], [3.084, 3.56, 7.276], [-6.158, 3.546, 7.282], [1.56, 6.209, 7.286], [-1.556, 2.678, 7.779], [0.021, 5.311, 7.808], [1.508, 2.686, 7.813], [-3.068, 5.293, 7.828], [-7.69, 2.655, 7.94], [3.108, 5.334, 7.954], [-4.624, 2.648, 7.964], [-1.429, 3.006, 9.619], [1.133, 2.887, 9.622], [-2.674, 5.078, 9.632], [-0.101, 5.011, 9.655], [-0.014, -0.001, 9.851], [3.29, 5.329, 9.86], [-4.796, 2.683, 9.887], [1.493, 1.326, 11.159], [-3.007, 6.638, 11.177], [-1.537, 1.437, 11.237], [1.726, 4.396, 11.256], [-0.076, 6.582, 11.3], [-3.326, 3.718, 11.422], [-4.02, 1.482, 12.45], [-1.021, 4.17, 12.572], [2.949, 2.754, 12.633], [-0.088, 0.082, 12.71], [0.403, 2.536, 13.292], [3.511, 5.16, 13.321], [-5.389, 2.992, 13.711], [-2.316, 5.666, 13.78], [0.723, 5.293, 13.883], [-2.345, 2.576, 13.941], [2.652, 3.027, 14.895], [-0.421, 0.383, 14.944], [-3.548, 3.98, 15.338], [-0.465, 6.651, 15.33], [0.339, 2.61, 15.612], [3.408, 5.277, 15.626], [-1.163, 4.348, 15.937], [-4.259, 1.692, 15.925], [-5.978, 3.701, 16.648], [-2.915, 6.35, 16.636], [1.448, 4.444, 16.93], [-1.642, 1.784, 16.958], [-3.392, 3.809, 17.678], [-0.321, 6.465, 17.667], [2.794, 2.878, 18.071], [-0.277, 0.208, 18.113], [-1.061, 4.217, 18.307], [-4.123, 1.554, 18.275], [0.451, 2.465, 18.686], [3.534, 5.145, 18.684], [-5.499, 3.093, 19.402], [-2.427, 5.822, 19.361], [0.948, 5.039, 19.658], [-2.153, 2.398, 19.691], [2.66, 2.989, 20.434], [-0.444, 0.354, 20.529], [-3.524, 3.931, 20.953], [-0.403, 6.638, 20.81]]}, "structure_relaxed_in_r2scan": {"lattice_angstrom": [[6.152, 5.327, 0.0], [-7.689, 2.664, 0.0], [2.229, 1.361, 36.359]], "species": ["Si", "Si", "Rh", "Rh", "Rh", "Rh", "Rh", "Rh", "Si", "Rh", "Si", "Rh", "Si", "Si", "Rh", "Rh", "Si", "Si", "Si", "Si", "Si", "Si", "Si", "C", "C", "C", "C", "C", "C", "Si", "Si", "Si", "Si", "Si", "Si", "Si", "C", "C", "C", "C", "C", "C", "C", "Si", "Si", "Si", "Si", "Si", "Si", "Si", "C", "C", "C", "C", "C", "C", "C", "Si", "Si", "Si", "Si", "Si", "Si", "Si", "C", "C", "C", "C", "C", "C", "C", "Si", "Si", "Si", "Si", "Si", "Si", "Si", "C", "C", "C", "C", "C", "C", "C", "Si", "Si", "Si", "Si", "Si", "Si", "Si", "C", "C", "C", "C", "C", "C", "C", "Si", "Si", "Si", "Si", "Si", "Si", "Si", "C", "C", "C", "C", "C", "C", "C", "Si", "Si", "Si", "Si", "Si", "Si", "Si", "C", "C", "C", "C", "C", "C", "C", "Si", "Si", "Si", "Si", "Si", "Si", "Si", "Rh", "Rh", "Rh", "Rh", "Rh", "Rh", "Si", "Si", "Si", "Si", "Rh", "Rh", "Rh", "Rh", "Rh", "Rh", "Rh", "Rh", "Si", "Si", "Si", "Si", "Rh", "Rh", "Rh", "Rh", "Rh", "Rh", "Rh", "Rh", "Si", "Si", "Si", "Si", "Rh", "Rh", "Rh", "Rh", "Rh", "Rh", "Rh", "Rh", "Si", "Si"], "cartesian_positions_angstrom": [[-1.855, 1.245, -15.286], [1.203, 3.847, -15.316], [-3.406, 3.048, -15.072], [-0.273, 5.58, -14.956], [2.494, 2.232, -14.16], [5.696, 4.949, -14.129], [2.34, 5.954, -13.904], [-0.927, 3.044, -13.861], [3.61, 4.16, -13.093], [-2.664, 4.969, -12.953], [0.584, 1.586, -12.886], [-5.657, 2.386, -12.716], [-0.421, 5.54, -12.687], [-3.207, 2.682, -12.72], [1.3, 3.897, -12.37], [-1.647, 0.925, -11.988], [-1.24, 7.826, -10.823], [2.84, 5.069, -10.714], [-2.999, 5.178, -10.54], [-4.662, 2.548, -10.416], [1.52, 2.638, -10.338], [0.054, 5.114, -10.335], [-1.567, 2.252, -10.028], [-1.494, 6.15, -9.873], [3.154, 3.447, -9.797], [-6.171, 3.51, -9.766], [-3.084, 3.415, -9.764], [1.563, 6.105, -9.75], [-0.051, 3.385, -9.642], [-1.527, 6.23, -7.948], [3.105, 3.547, -7.91], [-6.167, 3.546, -7.868], [-3.106, 3.543, -7.872], [1.564, 6.193, -7.868], [-1.543, 0.999, -7.888], [-0.0, 3.53, -7.796], [4.629, 4.484, -7.324], [0.01, 7.091, -7.27], [-1.556, 4.454, -7.26], [-4.623, 4.446, -7.251], [1.558, 4.427, -7.245], [-3.1, 1.789, -7.198], [0.017, 1.771, -7.177], [0.005, 1.771, -5.322], [1.548, 4.438, -5.352], [-4.616, 4.444, -5.357], [4.62, 4.457, -5.386], [-3.083, 1.781, -5.333], [-1.547, 4.451, -5.36], [0.001, 7.099, -5.365], [-6.144, 3.546, -4.71], [3.086, 3.557, -4.726], [-3.078, 3.559, -4.712], [-1.541, 6.224, -4.728], [-1.542, 0.889, -4.71], [-0.002, 3.559, -4.716], [1.533, 6.213, -4.712], [-6.152, 3.552, -2.832], [3.076, 3.552, -2.832], [-3.076, 3.552, -2.832], [-1.538, 6.215, -2.832], [-1.538, 0.888, -2.832], [0.0, 3.552, -2.832], [1.538, 6.215, -2.832], [-4.614, 2.664, -2.209], [-3.076, 5.327, -2.209], [-1.538, 2.664, -2.209], [0.0, 5.327, -2.209], [0.0, 0.0, -2.209], [1.538, 2.664, -2.209], [3.076, 5.327, -2.209], [-4.614, 2.664, -0.315], [-3.076, 5.327, -0.315], [-1.538, 2.664, -0.315], [0.0, 5.327, -0.315], [0.0, 0.0, -0.315], [1.538, 2.664, -0.315], [3.076, 5.327, -0.315], [-6.152, 3.552, 0.315], [3.076, 3.552, 0.315], [-3.076, 3.552, 0.315], [-1.538, 6.215, 0.315], [-1.538, 0.888, 0.315], [0.0, 3.552, 0.315], [1.538, 6.215, 0.315], [-6.152, 3.552, 2.203], [3.076, 3.552, 2.203], [-3.076, 3.552, 2.203], [-1.538, 6.215, 2.203], [-1.538, 0.888, 2.203], [0.0, 3.552, 2.203], [1.538, 6.215, 2.203], [0.0, 1.776, 2.826], [1.538, 4.44, 2.826], [-4.614, 4.44, 2.826], [4.614, 4.44, 2.826], [-3.076, 1.776, 2.826], [-1.538, 4.44, 2.826], [0.0, 7.103, 2.826], [0.001, 1.765, 4.715], [1.546, 4.445, 4.717], [-4.624, 4.443, 4.724], [4.612, 4.44, 4.72], [-3.073, 1.77, 4.718], [-1.55, 4.441, 4.707], [0.009, 7.102, 4.727], [-6.153, 3.544, 5.383], [3.077, 3.557, 5.378], [-3.097, 3.544, 5.335], [-1.538, 6.22, 5.35], [-1.533, 0.88, 5.366], [-0.005, 3.552, 5.292], [1.553, 6.217, 5.377], [-0.012, 3.557, 7.137], [-3.103, 3.529, 7.209], [-1.528, 6.217, 7.23], [-1.528, 0.887, 7.262], [3.081, 3.556, 7.285], [-6.16, 3.546, 7.289], [1.56, 6.208, 7.281], [-1.553, 2.683, 7.768], [0.018, 5.308, 7.796], [1.505, 2.685, 7.823], [-3.063, 5.288, 7.832], [-7.691, 2.656, 7.942], [3.109, 5.335, 7.942], [-4.624, 2.647, 7.958], [-1.433, 3.001, 9.604], [1.121, 2.862, 9.638], [-2.661, 5.087, 9.64], [-0.078, 5.005, 9.641], [-0.016, -0.008, 9.864], [3.281, 5.333, 9.85], [-4.787, 2.676, 9.882], [1.508, 1.291, 11.158], [-3.023, 6.641, 11.172], [-1.546, 1.438, 11.211], [1.729, 4.402, 11.234], [-0.067, 6.56, 11.292], [-3.309, 3.691, 11.41], [-4.048, 1.498, 12.482], [-1.046, 4.191, 12.626], [2.939, 2.766, 12.65], [-0.119, 0.108, 12.709], [0.411, 2.552, 13.272], [3.494, 5.164, 13.325], [-5.4, 3.033, 13.71], [-2.328, 5.712, 13.775], [0.714, 5.306, 13.858], [-2.342, 2.568, 13.917], [2.645, 3.029, 14.92], [-0.419, 0.388, 14.948], [-3.535, 3.993, 15.332], [-0.46, 6.663, 15.33], [0.348, 2.611, 15.614], [3.417, 5.281, 15.644], [-1.165, 4.35, 15.893], [-4.26, 1.707, 15.883], [-5.992, 3.686, 16.667], [-2.918, 6.331, 16.642], [1.448, 4.46, 16.932], [-1.637, 1.797, 16.942], [-3.383, 3.807, 17.671], [-0.325, 6.458, 17.666], [2.79, 2.873, 18.076], [-0.262, 0.218, 18.109], [-1.056, 4.207, 18.285], [-4.121, 1.542, 18.241], [0.458, 2.47, 18.705], [3.555, 5.14, 18.663], [-5.453, 3.08, 19.44], [-2.413, 5.817, 19.389], [0.953, 5.058, 19.65], [-2.179, 2.385, 19.679], [2.671, 3.007, 20.444], [-0.419, 0.369, 20.512], [-3.526, 3.925, 20.946], [-0.403, 6.635, 20.81]]}}, {"contact_face": "(001)", "contact_strains_percent": [4.6, -2.4], "area_angstrom2": 65.5, "formula": "C64Rh59Si103", "electron_barrier_eV": 1.45, "hole_barrier_eV": 1.69, "interface_energy_J_per_m2": 1.39, "rough_electron_barrier_at_the_opposite_face_eV": 1.35, "k_mesh": [6, 2, 1], "largest_force_eV_per_angstrom": 0.069, "relaxation_settled": true, "thickest_mixed_layer_angstrom": 0.5, "contact_atoms": 89, "contact_atoms_over_3.6_angstrom_from_the_semiconductors": 69, "structure_from_the_learned_potential": {"lattice_angstrom": [[4.614, 2.664, 0.0], [-6.152, 10.655, 0.0], [-0.315, -0.793, 40.723]], "species": ["Rh", "Rh", "Rh", "Si", "Si", "Si", "Rh", "Rh", "Si", "Rh", "Rh", "Rh", "Si", "Si", "Rh", "Si", "Rh", "Rh", "Si", "Si", "Si", "Si", "Si", "Si", "Si", "Si", "C", "C", "C", "C", "C", "C", "C", "C", "Si", "Si", "Si", "Si", "Si", "Si", "Si", "Si", "C", "C", "C", "C", "C", "C", "C", "C", "Si", "Si", "Si", "Si", "Si", "Si", "Si", "Si", "C", "C", "C", "C", "C", "C", "C", "C", "Si", "Si", "Si", "Si", "Si", "Si", "Si", "Si", "C", "C", "C", "C", "C", "C", "C", "C", "Si", "Si", "Si", "Si", "Si", "Si", "Si", "Si", "C", "C", "C", "C", "C", "C", "C", "C", "Si", "Si", "Si", "Si", "Si", "Si", "Si", "Si", "C", "C", "C", "C", "C", "C", "C", "C", "Si", "Si", "Si", "Si", "Si", "Si", "Si", "Si", "C", "C", "C", "C", "C", "C", "C", "C", "Si", "Si", "Si", "Si", "Si", "Si", "Si", "Si", "C", "C", "C", "C", "C", "C", "C", "C", "Si", "Si", "Si", "Si", "Si", "Si", "Si", "Si", "Rh", "Rh", "Rh", "Rh", "Si", "Si", "Rh", "Rh", "Si", "Rh", "Rh", "Rh", "Si", "Si", "Si", "Rh", "Rh", "Rh", "Rh", "Rh", "Rh", "Si", "Si", "Si", "Rh", "Rh", "Rh", "Rh", "Rh", "Rh", "Si", "Si", "Si", "Rh", "Rh", "Rh", "Rh", "Rh", "Rh", "Si", "Si", "Si", "Rh", "Rh", "Rh", "Rh", "Rh", "Rh", "Si", "Si", "Si", "Rh", "Rh", "Rh", "Rh", "Rh", "Rh", "Si", "Si", "Si", "Rh", "Rh", "Rh", "Rh", "Rh", "Rh", "Si", "Si", "Si", "Rh", "Rh", "Rh"], "cartesian_positions_angstrom": [[-2.075, 7.68, -15.003], [-4.168, 11.285, -14.978], [0.003, 4.065, -14.978], [-0.302, 1.6, -14.557], [-2.119, 5.288, -14.265], [-4.171, 8.838, -14.263], [0.476, 6.769, -14.108], [-1.591, 10.347, -14.11], [-1.151, 8.216, -12.937], [-3.794, 6.691, -12.907], [-1.656, 3.103, -12.887], [-5.835, 10.336, -12.882], [0.713, 4.778, -12.866], [-3.196, 11.549, -12.866], [1.103, 2.415, -12.729], [3.028, 3.529, -12.561], [-1.326, 5.916, -12.075], [-3.23, 9.214, -12.076], [-1.537, 2.728, -10.494], [-6.096, 10.627, -10.493], [1.521, 8.013, -10.472], [0.009, 10.635, -10.472], [1.49, 2.638, -10.402], [-1.541, 7.992, -10.369], [0.037, 5.298, -10.288], [-3.084, 10.702, -10.286], [3.084, 3.558, -9.856], [-0.01, 8.877, -9.789], [-1.51, 11.536, -9.78], [1.544, 6.246, -9.78], [-1.549, 6.224, -9.746], [-3.076, 8.869, -9.744], [-0.008, 3.54, -9.718], [1.523, 0.89, -9.717], [3.082, 3.558, -7.929], [-0.003, 8.88, -7.876], [1.545, 6.228, -7.879], [-1.525, 11.546, -7.878], [-1.54, 6.214, -7.856], [-3.079, 8.88, -7.855], [-0.002, 3.546, -7.851], [1.531, 0.891, -7.85], [1.546, 4.445, -7.271], [-3.07, 12.44, -7.27], [-3.081, 7.102, -7.255], [-1.537, 9.768, -7.255], [-0.001, 7.107, -7.256], [-0.009, 1.773, -7.246], [-1.539, 4.445, -7.243], [-4.611, 9.766, -7.243], [-3.074, 12.438, -5.362], [-0.005, 1.775, -5.352], [-1.538, 9.77, -5.352], [-4.613, 9.768, -5.348], [0.001, 7.105, -5.352], [-3.077, 7.104, -5.35], [1.543, 4.44, -5.363], [-1.538, 4.443, -5.348], [-1.539, 11.545, -4.724], [1.539, 0.891, -4.726], [-0.001, 8.881, -4.724], [-3.074, 8.879, -4.722], [1.538, 6.216, -4.725], [-1.538, 6.219, -4.722], [3.075, 3.552, -4.721], [0.002, 3.554, -4.727], [-1.538, 11.543, -2.832], [1.538, 0.888, -2.832], [0.0, 8.879, -2.832], [-3.076, 8.879, -2.832], [1.538, 6.215, -2.832], [-1.538, 6.215, -2.832], [3.076, 3.552, -2.832], [0.0, 3.552, -2.832], [0.0, 10.655, -2.209], [-3.076, 10.655, -2.209], [-3.076, 5.327, -2.209], [-1.538, 7.991, -2.209], [-1.538, 2.664, -2.209], [0.0, 5.327, -2.209], [0.0, 0.0, -2.209], [1.538, 2.664, -2.209], [0.0, 10.655, -0.315], [-3.076, 10.655, -0.315], [-3.076, 5.327, -0.315], [-1.538, 7.991, -0.315], [-1.538, 2.664, -0.315], [0.0, 5.327, -0.315], [0.0, 0.0, -0.315], [1.538, 2.664, -0.315], [-1.538, 11.543, 0.315], [1.538, 0.888, 0.315], [0.0, 8.879, 0.315], [-3.076, 8.879, 0.315], [1.538, 6.215, 0.315], [-1.538, 6.215, 0.315], [3.076, 3.552, 0.315], [0.0, 3.552, 0.315], [-1.538, 11.543, 2.203], [1.538, 0.888, 2.203], [0.0, 8.879, 2.203], [-3.076, 8.879, 2.203], [1.538, 6.215, 2.203], [-1.538, 6.215, 2.203], [3.076, 3.552, 2.203], [0.0, 3.552, 2.203], [-3.076, 12.431, 2.826], [0.0, 1.776, 2.826], [-1.538, 9.767, 2.826], [-4.614, 9.767, 2.826], [0.0, 7.103, 2.826], [-3.076, 7.103, 2.826], [1.538, 4.44, 2.826], [-1.538, 4.44, 2.826], [-3.078, 12.424, 4.719], [0.003, 1.777, 4.721], [-1.542, 9.764, 4.721], [-4.612, 9.771, 4.726], [-0.007, 7.104, 4.718], [-3.071, 7.102, 4.726], [1.538, 4.439, 4.707], [-1.535, 4.442, 4.72], [-1.532, 11.538, 5.351], [1.535, 0.891, 5.381], [0.0, 8.886, 5.351], [-3.083, 8.874, 5.372], [1.532, 6.216, 5.328], [-1.536, 6.21, 5.381], [3.074, 3.545, 5.329], [0.009, 3.556, 5.355], [3.073, 3.548, 7.201], [1.535, 6.213, 7.2], [-1.539, 11.538, 7.232], [-0.003, 8.878, 7.231], [0.012, 3.558, 7.247], [-3.082, 8.872, 7.273], [-1.537, 6.203, 7.29], [1.529, 0.891, 7.292], [-1.528, 2.667, 7.765], [-3.069, 10.646, 7.852], [-1.539, 7.998, 7.852], [4.59, 2.666, 7.86], [1.53, 7.967, 7.856], [1.549, 2.673, 7.906], [0.016, 5.33, 7.907], [-0.011, 10.646, 7.931], [2.861, 5.203, 9.599], [-2.919, 10.896, 9.715], [-1.243, 8.002, 9.715], [-1.851, 12.981, 9.712], [1.102, 7.888, 9.709], [1.7, 3.071, 9.782], [0.434, 5.266, 9.786], [-0.036, 10.635, 9.867], [-4.587, 10.226, 11.114], [-2.654, 6.89, 11.118], [-0.299, 3.373, 11.113], [-1.86, 9.578, 11.416], [-0.358, 0.994, 11.9], [-2.391, 4.507, 11.904], [2.172, 2.374, 12.002], [0.069, 6.0, 12.013], [-4.598, 7.988, 12.227], [2.625, 5.057, 13.094], [0.499, 8.537, 13.199], [-1.578, 12.127, 13.196], [-3.585, 10.972, 13.341], [-1.501, 7.369, 13.35], [0.62, 3.897, 13.386], [-3.457, 8.641, 14.023], [0.489, 1.449, 14.053], [-1.569, 5.003, 14.063], [0.747, 6.288, 14.793], [-1.247, 9.923, 14.818], [2.751, 2.819, 14.784], [2.854, 5.191, 15.503], [0.838, 8.747, 15.555], [-1.221, 12.316, 15.549], [0.27, 3.696, 15.73], [-1.715, 7.266, 15.736], [-3.779, 10.84, 15.728], [-2.205, 4.635, 16.799], [-4.194, 8.217, 16.802], [-0.156, 1.08, 16.786], [-0.148, 5.813, 16.979], [-2.16, 9.391, 16.966], [1.895, 2.269, 16.958], [1.982, 4.687, 17.683], [-0.051, 8.257, 17.715], [-2.085, 11.782, 17.704], [-0.326, 3.352, 18.458], [-2.354, 6.9, 18.468], [-4.414, 10.468, 18.457], [-2.451, 4.491, 19.179], [-4.5, 8.037, 19.169], [-0.404, 0.935, 19.155], [0.124, 5.974, 19.351], [-1.932, 9.521, 19.355], [2.179, 2.429, 19.315], [2.608, 5.046, 20.441], [0.567, 8.6, 20.455], [-1.482, 12.146, 20.442], [0.574, 3.867, 20.613], [-1.473, 7.418, 20.627], [-3.524, 10.974, 20.615], [-1.559, 4.998, 21.339], [-3.615, 8.554, 21.337], [0.507, 1.463, 21.285], [0.742, 6.339, 22.108], [-1.305, 9.882, 22.107], [2.786, 2.775, 22.055], [2.857, 5.202, 22.82], [0.83, 8.751, 22.836], [-1.231, 12.278, 22.824], [0.313, 3.734, 22.997], [-1.745, 7.262, 23.0], [-3.772, 10.806, 22.997], [-2.179, 4.611, 24.096], [-4.259, 8.211, 24.096], [-0.108, 1.105, 23.935], [-0.146, 5.813, 24.266], [-2.2, 9.368, 24.264], [1.915, 2.272, 24.25], [2.042, 4.542, 25.03], [-0.057, 8.236, 24.99], [-2.211, 11.902, 25.034]]}, "structure_relaxed_in_r2scan": {"lattice_angstrom": [[4.614, 2.664, 0.0], [-6.152, 10.655, 0.0], [-0.297, -0.78, 40.744]], "species": ["Rh", "Rh", "Rh", "Si", "Si", "Si", "Rh", "Rh", "Si", "Rh", "Rh", "Rh", "Si", "Si", "Rh", "Si", "Rh", "Rh", "Si", "Si", "Si", "Si", "Si", "Si", "Si", "Si", "C", "C", "C", "C", "C", "C", "C", "C", "Si", "Si", "Si", "Si", "Si", "Si", "Si", "Si", "C", "C", "C", "C", "C", "C", "C", "C", "Si", "Si", "Si", "Si", "Si", "Si", "Si", "Si", "C", "C", "C", "C", "C", "C", "C", "C", "Si", "Si", "Si", "Si", "Si", "Si", "Si", "Si", "C", "C", "C", "C", "C", "C", "C", "C", "Si", "Si", "Si", "Si", "Si", "Si", "Si", "Si", "C", "C", "C", "C", "C", "C", "C", "C", "Si", "Si", "Si", "Si", "Si", "Si", "Si", "Si", "C", "C", "C", "C", "C", "C", "C", "C", "Si", "Si", "Si", "Si", "Si", "Si", "Si", "Si", "C", "C", "C", "C", "C", "C", "C", "C", "Si", "Si", "Si", "Si", "Si", "Si", "Si", "Si", "C", "C", "C", "C", "C", "C", "C", "C", "Si", "Si", "Si", "Si", "Si", "Si", "Si", "Si", "Rh", "Rh", "Rh", "Rh", "Si", "Si", "Rh", "Rh", "Si", "Rh", "Rh", "Rh", "Si", "Si", "Si", "Rh", "Rh", "Rh", "Rh", "Rh", "Rh", "Si", "Si", "Si", "Rh", "Rh", "Rh", "Rh", "Rh", "Rh", "Si", "Si", "Si", "Rh", "Rh", "Rh", "Rh", "Rh", "Rh", "Si", "Si", "Si", "Rh", "Rh", "Rh", "Rh", "Rh", "Rh", "Si", "Si", "Si", "Rh", "Rh", "Rh", "Rh", "Rh", "Rh", "Si", "Si", "Si", "Rh", "Rh", "Rh", "Rh", "Rh", "Rh", "Si", "Si", "Si", "Rh", "Rh", "Rh"], "cartesian_positions_angstrom": [[-2.077, 7.683, -15.006], [-4.178, 11.233, -14.987], [-0.05, 4.084, -14.986], [-0.3, 1.604, -14.556], [-2.154, 5.301, -14.267], [-4.177, 8.805, -14.267], [0.453, 6.763, -14.105], [-1.607, 10.332, -14.106], [-1.156, 8.213, -12.927], [-3.794, 6.69, -12.886], [-1.664, 3.09, -12.89], [-5.847, 10.334, -12.891], [0.729, 4.763, -12.895], [-3.2, 11.571, -12.896], [1.094, 2.408, -12.737], [3.03, 3.527, -12.541], [-1.305, 5.899, -12.072], [-3.233, 9.241, -12.072], [-1.534, 2.735, -10.501], [-6.09, 10.624, -10.501], [1.512, 8.026, -10.483], [0.017, 10.617, -10.484], [1.501, 2.643, -10.408], [-1.532, 7.996, -10.367], [0.033, 5.309, -10.28], [-3.076, 10.695, -10.281], [3.093, 3.563, -9.842], [-0.01, 8.874, -9.761], [-1.506, 11.53, -9.779], [1.542, 6.251, -9.779], [-1.552, 6.228, -9.744], [-3.074, 8.862, -9.744], [0.0, 3.548, -9.721], [1.533, 0.891, -9.721], [3.085, 3.558, -7.928], [-0.008, 8.876, -7.87], [1.543, 6.228, -7.883], [-1.526, 11.543, -7.883], [-1.541, 6.213, -7.853], [-3.08, 8.879, -7.853], [0.001, 3.546, -7.856], [1.533, 0.893, -7.857], [1.548, 4.444, -7.265], [-3.068, 12.439, -7.264], [-3.08, 7.101, -7.246], [-1.54, 9.768, -7.244], [-0.0, 7.103, -7.244], [-0.005, 1.774, -7.24], [-1.538, 4.443, -7.238], [-4.612, 9.767, -7.238], [-3.072, 12.437, -5.363], [-0.003, 1.774, -5.353], [-1.538, 9.77, -5.351], [-4.614, 9.768, -5.348], [0.003, 7.102, -5.351], [-3.076, 7.103, -5.348], [1.545, 4.44, -5.363], [-1.538, 4.44, -5.348], [-1.539, 11.544, -4.72], [1.54, 0.891, -4.724], [-0.0, 8.879, -4.72], [-3.075, 8.879, -4.72], [1.539, 6.214, -4.72], [-1.537, 6.217, -4.72], [3.076, 3.552, -4.72], [0.003, 3.553, -4.724], [-1.538, 11.543, -2.832], [1.538, 0.888, -2.832], [0.0, 8.879, -2.832], [-3.076, 8.879, -2.832], [1.538, 6.215, -2.832], [-1.538, 6.215, -2.832], [3.076, 3.552, -2.832], [0.0, 3.552, -2.832], [0.0, 10.655, -2.209], [-3.076, 10.655, -2.209], [-3.076, 5.327, -2.209], [-1.538, 7.991, -2.209], [-1.538, 2.664, -2.209], [0.0, 5.327, -2.209], [0.0, 0.0, -2.209], [1.538, 2.664, -2.209], [0.0, 10.655, -0.315], [-3.076, 10.655, -0.315], [-3.076, 5.327, -0.315], [-1.538, 7.991, -0.315], [-1.538, 2.664, -0.315], [0.0, 5.327, -0.315], [0.0, 0.0, -0.315], [1.538, 2.664, -0.315], [-1.538, 11.543, 0.315], [1.538, 0.888, 0.315], [0.0, 8.879, 0.315], [-3.076, 8.879, 0.315], [1.538, 6.215, 0.315], [-1.538, 6.215, 0.315], [3.076, 3.552, 0.315], [0.0, 3.552, 0.315], [-1.538, 11.543, 2.203], [1.538, 0.888, 2.203], [0.0, 8.879, 2.203], [-3.076, 8.879, 2.203], [1.538, 6.215, 2.203], [-1.538, 6.215, 2.203], [3.076, 3.552, 2.203], [0.0, 3.552, 2.203], [-3.076, 12.431, 2.826], [0.0, 1.776, 2.826], [-1.538, 9.767, 2.826], [-4.614, 9.767, 2.826], [0.0, 7.103, 2.826], [-3.076, 7.103, 2.826], [1.538, 4.44, 2.826], [-1.538, 4.44, 2.826], [-3.079, 12.424, 4.719], [0.003, 1.777, 4.726], [-1.545, 9.763, 4.721], [-4.611, 9.77, 4.726], [-0.007, 7.103, 4.718], [-3.072, 7.103, 4.726], [1.535, 4.437, 4.709], [-1.535, 4.441, 4.726], [-1.532, 11.537, 5.34], [1.537, 0.892, 5.374], [-0.002, 8.886, 5.34], [-3.084, 8.873, 5.366], [1.529, 6.213, 5.326], [-1.534, 6.212, 5.373], [3.071, 3.544, 5.326], [0.008, 3.556, 5.359], [3.067, 3.544, 7.2], [1.528, 6.21, 7.199], [-1.544, 11.535, 7.22], [-0.008, 8.876, 7.22], [0.003, 3.552, 7.258], [-3.085, 8.872, 7.271], [-1.539, 6.207, 7.284], [1.531, 0.89, 7.286], [-1.541, 2.661, 7.766], [-3.07, 10.644, 7.848], [-1.543, 8.0, 7.848], [4.591, 2.664, 7.831], [1.528, 7.97, 7.829], [1.544, 2.67, 7.912], [0.009, 5.328, 7.912], [-0.014, 10.645, 7.918], [2.849, 5.198, 9.602], [-2.905, 10.906, 9.711], [-1.23, 8.006, 9.711], [-1.808, 12.982, 9.673], [1.118, 7.917, 9.671], [1.683, 3.039, 9.804], [0.396, 5.268, 9.807], [-0.048, 10.628, 9.851], [-4.584, 10.249, 11.105], [-2.635, 6.875, 11.106], [-0.319, 3.362, 11.128], [-1.824, 9.595, 11.394], [-0.372, 0.959, 11.921], [-2.426, 4.513, 11.925], [2.167, 2.36, 12.017], [0.056, 6.006, 12.027], [-4.58, 7.999, 12.204], [2.634, 5.062, 13.093], [0.522, 8.564, 13.223], [-1.54, 12.136, 13.22], [-3.566, 10.976, 13.332], [-1.493, 7.386, 13.34], [0.626, 3.902, 13.376], [-3.482, 8.629, 14.036], [0.486, 1.466, 14.064], [-1.557, 4.996, 14.074], [0.769, 6.284, 14.786], [-1.261, 9.915, 14.803], [2.762, 2.836, 14.78], [2.877, 5.202, 15.505], [0.854, 8.748, 15.568], [-1.214, 12.324, 15.565], [0.292, 3.71, 15.746], [-1.688, 7.268, 15.729], [-3.77, 10.863, 15.72], [-2.189, 4.65, 16.8], [-4.192, 8.218, 16.781], [-0.134, 1.088, 16.79], [-0.126, 5.824, 16.979], [-2.157, 9.395, 16.961], [1.914, 2.286, 16.963], [1.988, 4.69, 17.701], [-0.057, 8.253, 17.727], [-2.099, 11.778, 17.717], [-0.328, 3.35, 18.466], [-2.358, 6.907, 18.451], [-4.417, 10.462, 18.451], [-2.446, 4.492, 19.182], [-4.498, 8.044, 19.164], [-0.399, 0.937, 19.161], [0.126, 5.972, 19.366], [-1.932, 9.523, 19.364], [2.179, 2.436, 19.335], [2.618, 5.048, 20.455], [0.582, 8.608, 20.448], [-1.481, 12.148, 20.449], [0.576, 3.87, 20.628], [-1.467, 7.424, 20.627], [-3.525, 10.971, 20.623], [-1.548, 4.999, 21.352], [-3.61, 8.568, 21.35], [0.511, 1.46, 21.304], [0.746, 6.354, 22.114], [-1.29, 9.877, 22.111], [2.793, 2.78, 22.058], [2.839, 5.202, 22.855], [0.818, 8.745, 22.846], [-1.24, 12.265, 22.853], [0.314, 3.727, 23.013], [-1.761, 7.256, 22.991], [-3.779, 10.816, 23.011], [-2.186, 4.622, 24.103], [-4.257, 8.202, 24.101], [-0.123, 1.096, 23.956], [-0.157, 5.814, 24.283], [-2.208, 9.363, 24.281], [1.9, 2.266, 24.251], [2.025, 4.519, 25.054], [-0.069, 8.231, 24.997], [-2.238, 11.901, 25.054]]}}], "notes_on_the_results": {"notes": ["the search could add or remove atoms at the chemical potentials given, as if from a reservoir, and the interface energy includes what that gained; had the two crystals been their only source, with pure elements left over, the same cells would give 1.71 J/m², or less if those elements reacted in turn"]}, "run_times": ["structure search with the learned potential PET-MAD, 2 runs (178 to 226 atoms): 778 to 1,301 s each on 16 vCPUs (AMD EPYC).", "r²SCAN relaxation in our DFT code, 2 runs (178 to 226 atoms): 177 to 332 s each on 16 vCPUs (Intel Xeon).", "r²SCAN single point in our DFT code (178 atoms): 1,229 s on 16 vCPUs (Intel Xeon).", "r²SCAN single point in our DFT code (226 atoms): 195 s on 16 vCPUs (AMD EPYC)."]}